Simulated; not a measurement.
{"formula": "WCo3", "space_group": "P-6m2", "property": "Raman spectrum", "method": {"name": "harmonic modes at Γ, from force constants by displacements in r²SCAN", "program": "The DFT code, with our own scripts for the modes and their symmetries", "known_error": "In our tests on 8 metals, half of 23 measured Raman lines were met within 2.1%, but three were 13 to 15% off."}, "notes": ["The lines' areas aren't calculated.", "Scattering by magnons is left out.", "The k-points can move a metal's low modes far: in our tests a denser mesh raised one by half in one metal, and made a large imaginary one real in another.", "Wavevectors q are in the reciprocal axes of the conventional cell.", "The values leave out spin–orbit coupling.", "The remaining notes are on the crystal's structure and ground state.", "r²SCAN can give a metal moments that are too large, or that the real one lacks, and can choose the wrong order."], "caution": "Some of these results are doubtful; see the notes after them.", "structure": {"cell": {"a": 2.624, "c": 8.227}, "sites": [["W", "1a", 0, 0, 0], ["Co", "1b", 0, 0, 0.5], ["Co", "2h", "1/3", "2/3", 0.2674]], "relaxed_in": "r²SCAN", "starting_structure": "an ordered model of a disordered alloy, made by putting other elements into a structure from the Materials Project or the Crystallography Open Database and relaxing it with the learned potential PET-OMat"}, "values": {"lines_allowed_by_symmetry": 4, "strongest_line_cm-1": null, "strongest_line_percent_of_area": null, "strongest_line_efficiency_1e-9_per_cm_per_sr": null, "total_efficiency_1e-9_per_cm_per_sr": null, "lines": [{"frequency_cm-1": 73, "symmetry": "E′", "kinetic_energy_and_motion": "Co 51%, W 49%"}, {"frequency_cm-1": 94, "symmetry": "E″", "kinetic_energy_and_motion": "Co 100%"}, {"frequency_cm-1": 117, "symmetry": "E′", "kinetic_energy_and_motion": "Co 100%"}, {"frequency_cm-1": 217, "symmetry": "A1′", "kinetic_energy_and_motion": "Co 100%"}], "optical_modes_by_where_symmetry_allows_them": {"Raman": "A1′ + E″", "infrared": "2A2″", "Raman and infrared": "2E′"}}, "ground_state": {"method": "r²SCAN", "program": "dft", "energy_above_hull_meV_per_atom": 305, "magnetic_order": "antiferromagnetic"}, "notes_on_the_results": {"notes": ["In r²SCAN the crystal has no gap, so any laser would be in resonance.", "Its harmonic spectrum, by frozen waves, has a mode of 14i cm⁻¹ at q = (1/4, 1/4, 1/2), so the crystal may distort at 0 K, and all of this is for the undistorted structure. r²SCAN can invent an imaginary mode in a magnetic metal: in our test it gave a stable ferromagnet (hcp Co) a large one, in two programs.", "The remaining notes are on the crystal's structure and ground state.", "Another structure of this formula, a measured one (COD 1524836) in space group P6_3/mmc, lies 217 meV per atom below the crystal."]}, "run_times": {"this_property": ["r²SCAN finite-difference Γ-point phonons with their ground state (8 atoms, 1,083 k-points, spin-polarised): 10 min on 16 vCPUs (AMD EPYC)."]}}